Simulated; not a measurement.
{"formula": "Ba2TiGe2O8", "space_group": "P4bm", "property": "electric field gradients and quadrupole couplings", "method": {"name": "r²SCAN", "program": "dft", "known_error": "In our tests on 74 crystals, 83 quadrupole couplings of various elements lay typically 10% from the measured ones, and within 25% four times in five, though small ones can be far off."}, "notes": ["The gradients are for atoms at rest. Vzz is the tensor's principal value of largest size. A coupling is the size of eQVzz/h, for the isotope's tabulated quadrupole moment Q (Stone, IAEA, INDC(NDS)-0833, 2021). A site's number counts its element's sites in the structure's order.", "The remaining notes are on the crystal's structure and ground state.", "A measured crystal that otherwise matches it is reported with a distortion to a lower symmetry, which the calculated one lacks.", "In a wide-gap oxide of Ti, V, Nb, Ta, Mo or W, the gap in r²SCAN is typically 0 to 15% below the measured edge of absorption, by our tests."], "caution": "Some of these results are doubtful; see the notes after them.", "values": {"sites": {"Ba": {"Vzz_1e21_V_per_m2": -15.7, "asymmetry": 0.32, "isotope": "137Ba", "quadrupole_coupling_size_MHz": 89.9, "highest_NQR_line_MHz": 45.7}, "Ti": {"Vzz_1e21_V_per_m2": 0.99, "asymmetry": 0.0, "Vzz_axis": "along c (towards a neighbouring O)", "isotope": "49Ti", "quadrupole_coupling_size_MHz": 5.91, "highest_NQR_line_MHz": 1.27}, "Ge": {"Vzz_1e21_V_per_m2": -8.48, "asymmetry": 0.9, "isotope": "73Ge", "quadrupole_coupling_size_MHz": 40.2, "highest_NQR_line_MHz": 6.24}, "O1": {"Vzz_1e21_V_per_m2": -1.71, "asymmetry": 0.0, "isotope": "17O", "quadrupole_coupling_size_MHz": 1.06, "highest_NQR_line_MHz": 0.317}, "O2": {"Vzz_1e21_V_per_m2": 9.01, "asymmetry": 0.49, "isotope": "17O", "quadrupole_coupling_size_MHz": 5.58, "highest_NQR_line_MHz": 1.6}, "O3": {"Vzz_1e21_V_per_m2": 10.0, "asymmetry": 0.02, "isotope": "17O", "quadrupole_coupling_size_MHz": 6.22, "highest_NQR_line_MHz": 1.86}, "O4": {"Vzz_1e21_V_per_m2": 8.41, "asymmetry": 0.25, "isotope": "17O", "quadrupole_coupling_size_MHz": 5.21, "highest_NQR_line_MHz": 1.54}}}, "structure": {"cell": {"a": 8.762, "c": 5.365}, "sites": [["Ba", "4c", 0.172, 0.672, 0], ["Ti", "2a", 0, 0, 0.4425], ["Ge", "4c", 0.3681, 0.8681, 0.4784], ["O", "2a", 0, 0, 0.7568], ["O", "2b", 0.5, 0, 0.3414], ["O", "4c", 0.3729, 0.8729, 0.7972], ["O", "8d", 0.0806, 0.1985, 0.3296]], "relaxed_in": "r²SCAN", "starting_structure": "a measured one from the Crystallography Open Database"}, "ground_state": {"method": "r²SCAN", "program": "dft", "energy_above_hull_meV_per_atom": 9, "magnetic_order": "none"}, "notes_on_the_results": {"notes": ["Where the asymmetry is near 1, Vzz's sign and axis say little.", "The remaining notes are on the crystal's structure and ground state.", "The crystal's relaxation began in space group Cmm2 with 26 atoms in the primitive cell, and ended within 0.03 Å of the higher symmetry of space group P4bm."]}, "run_times": {"this_property": ["r²SCAN single point with electric field gradients (26 atoms, 90 k-points): 12 s on 16 vCPUs (AMD EPYC)."]}}